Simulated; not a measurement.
{"formula": "Dy2Co2Al", "space_group": "Immm", "property": "Bader charges", "method": {"name": "r²SCAN, with Bader's analysis of the density", "program": "our DFT code", "known_error": "In our tests on ten compounds of lanthanides with 4f in the core, our DFT code's charge on the lanthanide was 0.03 to 0.08 e higher than VASP's, and no other element's differed by more."}, "notes": ["A Bader charge is not an oxidation state: in a salt it's usually smaller, and in an alloy it also counts how the atoms share the space.", "Our own script averages the atoms' charges, and gives any maximum of the density on a bond between two like atoms of a non-metal or metalloid to those atoms.", "Electrons between the atoms, as in an electride, count as an atom's unless the density has a maximum there.", "The remaining notes are on the crystal's structure and ground state.", "Dy is calculated as trivalent, with its 4f electrons held in the core, so their moment and levels are left out. Its PAW file is pslibrary's, regenerated with an added f projector that was set by agreement with VASP.", "r²SCAN puts the magnetic metals Cr, Fe and Co too low in energy beside many of their compounds, so one that has been made can seem unstable, most of all where that element is among its competing phases.", "r²SCAN can give a metal moments that are too large, or that the real one lacks, and can choose the wrong order."], "caution": "The crystal's structure or ground state is in some doubt; see the notes after the results.", "values": {"mean_charges_e": {"Dy": 1.33, "Co": -1.48, "Al": 0.3}, "mean_basin_volumes_Å3": {"Dy": 17.4, "Co": 20.7, "Al": 16.2}}, "structure": {"cell": {"a": 4.111, "b": 5.319, "c": 8.46}, "sites": [["Dy", "4i", 0, 0, 0.2949], ["Co", "4g", 0, 0.2868, 0], ["Al", "2b", 0, 0.5, 0.5]], "relaxed_in": "r²SCAN", "starting_structure": "a calculated one from the Materials Project"}, "ground_state": {"method": "r²SCAN", "program": "our DFT code", "energy_above_hull_meV_per_atom": 6, "magnetic_order_without_4f_moments": "antiferromagnetic"}, "notes_on_the_results": {"notes": ["The remaining notes are on the crystal's structure and ground state.", "In its magnetic order, a distortion strains the crystal by up to 0.3% and shifts atoms by up to 0.02 Å, which is averaged out in the structure that is given."]}, "run_times": {"this_property": ["Our DFT code, r²SCAN single point with Bader charges (10 atoms, 576 k-points, spin-polarised): 50 s on 16 vCPUs (AMD EPYC)."]}}